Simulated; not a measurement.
{"formula": "CuCr4SnSe8", "space_group": "F-43m", "property": "Mössbauer parameters", "of": {"nucleus": "119Sn"}, "method": {"name": "r²SCAN", "program": "dft", "known_error": "In our tests its isomer shifts missed 27 measured ones by 0.12 mm/s on average, and its splittings were typically a quarter off, and too large for tin(II)."}, "notes": ["The parameters are for atoms at rest. Velocities are for the γ ray of 23.87 keV.", "The hyperfine field rests on the calculated magnetic order, leaves out its orbital and dipolar parts, and isn't given as a value. At Sb in Pd₂MnSb it was 15% too large (Phys. Rev. C 13, OSTI 7362589).", "The isomer shift is against CaSnO₃ or SnO₂, from the density at the nucleus by a straight line that is fitted to the measured shifts of 27 sites. How well it ranks similar crystals hasn't been tested.", "The values leave out spin–orbit coupling.", "The remaining notes are on the crystal's structure and ground state.", "Without a U, r²SCAN can turn an insulating sulfide or selenide with moments into a metal, as r²SCAN did GaV₄S₈ in our tests, though most such metals had no gap in HSE06 either.", "r²SCAN can give a metal moments that are too large, or that the real one lacks, and can choose the wrong order."], "structure": {"cell": {"a": 10.699}, "sites": [["Cu", "4a", 0, 0, 0], ["Cr", "16e", 0.6301, 0.6301, 0.6301], ["Sn", "4c", 0.25, 0.25, 0.25], ["Se", "16e", 0.3915, 0.3915, 0.3915], ["Se", "16e", 0.8669, 0.8669, 0.8669]], "relaxed_in": "r²SCAN", "starting_structure": "a calculated one, made by putting other elements into a structure from the Materials Project or the Crystallography Open Database and relaxing it with the learned potential PET-OMat"}, "values": {"sites": {"Sn": {"isomer_shift_mm_per_s": 2.6, "quadrupole_splitting_mm_per_s": 0, "contact_hyperfine_field_T": null}}}, "ground_state": {"method": "r²SCAN", "program": "dft", "energy_above_hull_meV_per_atom": 19, "magnetic_order": "ferromagnetic"}, "notes_on_the_results": {"notes": ["At Sn the calculation gives a contact hyperfine field of −37.1 T, counted as positive along the crystal's net spin moment.", "By Löwdin's projections, Sn's valence shell holds 1.54 s and 1.90 p electrons. These counts move charge from anions to cations, so they compare only between sites with like neighbours, and to about 0.03 electron. In a few test crystals an s electron was worth about +3.6 mm/s of shift, and a p electron −0.4."]}, "run_times": {"this_property": ["r²SCAN single point with electric field gradients, 2 runs (14 atoms, spin-polarised): 35 s (7×7×7 k-mesh) and 75 s (9×9×9 k-mesh) on 16 vCPUs (AMD EPYC).", "r²SCAN single point (14 atoms, 8×8×8 k-mesh, spin-polarised): 51 s on 16 vCPUs (AMD EPYC).", "Together these used 43 vCPU-minutes."]}}